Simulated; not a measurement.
{"formula": "AlAm2TaO6", "space_group": "I4/m", "property": "refractive index and optical absorption", "method": {"name": "r²SCAN by independent particles, moved to HSE06's gap, without excitons, local fields, phonons or spin–orbit coupling", "program": "dft", "known_error": "In our test on PbTe, whose gap spin–orbit coupling nearly closes, this method falsely made it a solar cell of 28% efficiency."}, "notes": ["Spin–orbit coupling, which is left out, splits a partly filled f shell, and may change the gap and this spectrum markedly.", "The onsets share the error of HSE06's gap. We have no test on such magnets, and in our tests on four magnetic dioxides of actinides HSE06 missed the measured gap by 0.3 eV on average.", "The remaining notes are on the crystal's structure and ground state.", "Nearly all the compounds of Am from which the hull is built are copies of like elements' compounds, so a missing competing phase is likelier than usual.", "A partly filled 5f shell has several states in r²SCAN, and a calculation can end in one that is up to 0.1 eV per atom above the lowest, with another gap and another ranking of the magnetic orders. In our tests against measurement, r²SCAN bound trivalent americium too weakly, by about 0.8 eV for each Am atom, and tetravalent by 0.4. So it can make americium divalent where it really isn't.", "The ground state's moments on americium are the spins alone, without the orbital moments that spin–orbit coupling brings. In trivalent americium, the usual kind, the orbital moment cancels the spin, so americium may really have no moment.", "r²SCAN puts the filled 5f levels of americium too high and the empty ones too low, so the real gap may be much wider than r²SCAN's, as it was by 1.5 to 2 eV in our tests of three dioxides.", "The ground state's two gaps alone don't show whether spin–orbit coupling has inverted the bands.", "With spin–orbit coupling a gap in r²SCAN is usually too narrow, unless the bands are inverted, so it needn't be nearer the real one than the gap without.", "r²SCAN can choose the wrong magnetic order, or give one to a crystal that really has none."], "caution": "Some of these results are doubtful; see the notes after them.", "structure": {"cell": {"a": 5.493, "c": 7.842}, "sites": [["Al", "2a", 0, 0, 0], ["Am", "4d", 0, 0.5, 0.25], ["Ta", "2b", 0, 0, 0.5], ["O", "4e", 0, 0, 0.2443], ["O", "8h", 0.2116, 0.2763, 0]], "relaxed_in": "r²SCAN", "starting_structure": "a guess, made by putting other elements into another crystal's structure, with its cell estimated from like compounds, by learned potentials and a fit to DFT's volumes"}, "values": {"refractive_index_at_long_wavelengths": 2.86, "electronic_permittivity": 8.16, "refractive_index_at_589_nm": 3.09, "refractive_index_at_589_nm_by_polarisation": {"across c": 3.02, "along c": 3.23}, "birefringence_at_long_wavelengths": 0.078, "birefringence_at_589_nm": 0.209, "abbe_number": null, "onset_of_direct_absorption_at_1_per_μm_eV": 1.31, "onset_above_band_gap_eV": 0.0, "onset_of_direct_absorption_at_10_per_μm_eV": 1.56, "direct_absorption_at_589_nm_per_μm": 36, "efficiency_of_an_ideal_solar_cell_0.5_μm_thick_by_direct_absorption_percent": 33.1}, "ground_state": {"method": "r²SCAN", "program": "dft", "energy_above_hull_meV_per_atom": 0, "magnetic_order": "antiferromagnetic"}, "notes_on_the_results": {"notes": ["Spin–orbit coupling takes much of r²SCAN's gap, so this spectrum, which lacks it, may be far from the real one.", "Every transition is moved up by 0.86 eV, which makes the least direct gap 1.31 eV, as in HSE06. That is also its band gap.", "The transition across r²SCAN's least direct gap, at Γ, is weak: its Kane energy 2|p|²/m is 0.09 eV, as a mean over polarisations (0.00 across c and 0.28 along c). Several states lie at each end, and the Kane energy is summed over those at one end. No transition at that point up to 3.0 eV higher has a mean Kane energy of 1 eV.", "The polarisations' onsets lie close together: their spread, from where one reaches 1 per μm to where all do, is 0.03 eV.", "Up to 8 eV, the mean ε₂, smoothed by 0.1 eV, has peaks of 11 at 2.3 eV, 2.5 at 4.6 eV and 6.4 at 6.9 eV.", "Light of 589 nm lies above the direct gap, so the index there is the real part of a complex one, which we haven't tested and which can change fast with the wavelength. The mean index doesn't rise from 656 nm to 486, where it is 3.55 and 1.45, so it has no Abbe number.", "Sunlight (AM1.5G) offers 35.6 mA/cm² above the band gap of 1.31 eV, of which a film 500 nm thick on a mirror, with no reflection at its front, absorbs 35.5. With only the radiative loss of a perfect absorber with that gap, a film's efficiency would be 33.1%. That is as uncertain as the absorption near the edge.", "The shift exceeds the gap that it corrects, so the strength of the absorption near the edge is uncertain. Where that absorption is strong, the index is uncertain too, even at long wavelengths. In a magnet one shift for all transitions is crude, and those within an ion's own shell, which colour many such crystals, are missing. With Am, spin–orbit coupling could lower the edge by anything from almost nothing to about 1.2 eV, and no value from this spectrum is corrected for that. If p, d or f levels of Am form a band edge, spin–orbit coupling mixes them, which can brighten a weak or forbidden transition, though not one that parity forbids. r²SCAN misplaces the f levels of Am, so the transitions from or to them are unreliable."]}, "run_times": {"this_property": ["HSE06 single point with band energies (10 atoms, 4×4×4 k-mesh, bands at 1 k-point, spin-polarised): 42 s on 16 vCPUs (Intel Xeon).", "PBEsol+U single point (10 atoms, 3×3×3 k-mesh, spin-polarised): 4 s on 4 vCPUs (AMD EPYC).", "HSE06 single point (10 atoms, 4×4×4 k-mesh, spin-polarised): 41 s on 16 vCPUs (Intel Xeon).", "r²SCAN single point with independent-particle optics, 2 runs (10 atoms, 300 k-points, spin-polarised): 57 s (1 k-point for the optics, 41 empty bands) and 8.0 min (57 empty bands, k·p interpolation between the k-points) on 4 vCPUs (Intel Xeon).", "Together these used 58 vCPU-minutes."]}}